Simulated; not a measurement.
{"formula": "Ag12Zn3Al", "space_group": "P4/mmm", "property": "electric field gradients and quadrupole couplings", "method": {"name": "r²SCAN", "program": "dft", "known_error": "In our tests on 74 crystals, 83 quadrupole couplings of various elements lay typically 10% from the measured ones, and within 25% four times in five, though small ones can be far off."}, "caution": "Some of these results are doubtful; see the notes after them.", "structure": {"cell": {"a": 4.048, "c": 16.137}, "sites": [["Ag", "1a", 0, 0, 0], ["Ag", "1b", 0, 0, 0.5], ["Ag", "2g", 0, 0, 0.2491], ["Ag", "4i", 0, 0.5, 0.1245], ["Ag", "4i", 0, 0.5, 0.3747], ["Zn", "1c", 0.5, 0.5, 0], ["Zn", "2h", 0.5, 0.5, 0.2491], ["Al", "1d", 0.5, 0.5, 0.5]], "relaxed_in": "r²SCAN", "starting_structure": "a calculated one from the Alexandria database"}, "values": {"sites": null}, "ground_state": {"method": "r²SCAN", "program": "dft", "energy_above_hull_meV_per_atom": 26, "magnetic_order": "none"}, "notes_on_the_results": {"notes": ["The gradients are for atoms at rest. Vzz is the tensor's principal value of largest size, in 10²¹ V/m², and η its asymmetry. C_Q is the size of eQVzz/h, for ²⁷Al, which has spin 5/2 and Q = +146.6 mb (Stone, IAEA, INDC(NDS)-0833, 2021). A site's number counts its element's sites in the structure's order. None is given as a value, since a gradient at Al didn't settle.", "The gradient at Al didn't settle, since its Vzz of about −0.25 changes by 0.10 on a coarser mesh of k-points.", "Vzz at other sites: Ag1 −3.24, Ag2 −3.55, Ag3 −3.29, Ag4 −3.39, Ag5 −3.10, Zn1 +0.14, Zn2 +0.12. Vzz at Zn is unsure, since it changes much with the k-points.", "At another element's site that isn't called unsure, a coarser mesh of k-points may change the gradient by up to a quarter, or by 0.04 × 10²¹ V/m² where it is small."]}, "run_times": {"this_property": ["r²SCAN single point with electric field gradients (16 atoms, 726 k-points): 20 s on 16 vCPUs (Intel Xeon).", "r²SCAN single point with electric field gradients (16 atoms, 324 k-points): 19 s on 4 vCPUs (AMD EPYC).", "Together these used 6.6 vCPU-minutes."]}}